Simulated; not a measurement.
{"formula": "Y3NiIn2Ga3", "space_group": "P-62m", "property": "relaxed structure and formation energy", "method": {"name": "r²SCAN", "program": "dft", "known_error": "On alloys and other crystals with few anions or none in our tests, it missed measured formation enthalpies by 0.05 eV per atom and volumes by 1.5% on average. Its competing phases and elements may have used any of our builds. Put on one zero, their energies agreed within 0.13 meV per atom in nine of ten, but about one magnetic run in fifty ended in another state."}, "notes": ["A learned potential took the relaxation's first steps, and DFT finished it. No distortion of lower symmetry was looked for, except any that an order of spins or orbitals brings, so the crystal may be unstable against one.", "The hull is built from a list of measured and predicted phases of these elements, in the same method. Most of those were relaxed by a learned potential and then loosely by DFT, which in a few left the potential's cell as it was.", "In our tests the cohesive energies of 22 transition metals missed by 0.4 eV per atom on average, and a compound carries its elements' errors in proportion.", "The states at the Fermi level are averaged over about 0.1 eV.", "Our list of phases has no other structure of this formula, so none was compared."], "values": {"formation_energy_eV_per_atom": -0.602, "energy_above_hull_meV_per_atom": 113, "cohesive_energy_eV_per_atom": 3.97, "band_gap_eV": 0.0, "states_at_fermi_level_per_eV_per_atom": 0.38, "unenhanced_sommerfeld_coefficient_mJ_per_K2_per_mol_of_atoms": 0.88, "density_g_per_cm3": 6.66, "volume_Å3_per_atom": 21.17, "magnetic_order": "none", "dimensions_of_bonding": 3, "is_polar": false, "nearest_neighbours_Å": {"Ni–Ga": 2.68, "Y–Ni": 2.74, "In–Ga": 2.85}, "neighbours": {"Y": "1 Ni at 2.74 Å, 4 In at 3.10 Å and 6 Ga (4 at 3.21 and 2 at 3.54 Å)", "Ni": "6 Ga at 2.68 Å and 3 Y at 2.74 Å", "In": "3 Ga at 2.85 Å and 6 Y at 3.10 Å", "Ga": "2 Ni at 2.68 Å, 2 Ga at 2.77 Å, 2 In at 2.85 Å and 6 Y (4 at 3.21 and 2 at 3.54 Å)"}, "shortest_distances_of_other_pairs_Å": {"Y–Y": 3.85}, "lowest_mixture_of_other_formulas": [{"formula": "Y3NiIn3Ga2", "space_group": "P-62m", "share_of_atoms": 0.667, "formation_energy_eV_per_atom": -0.698, "structure_is_by_analogy": true}, {"formula": "Y2NiGa3", "space_group": "P6_3/mmc", "share_of_atoms": 0.222, "formation_energy_eV_per_atom": -0.737, "structure_is_by_analogy": true}, {"formula": "YGa2", "space_group": "P6/mmm", "share_of_atoms": 0.111, "formation_energy_eV_per_atom": -0.773, "structure_is_from": "the Materials Project"}], "energy_above_that_mixture_meV_per_atom": 113}, "structure": {"cell": {"a": 7.14, "c": 4.316}, "sites": [["Y", "3f", 0.3837, 0, 0], ["Ni", "1a", 0, 0, 0], ["In", "2d", "1/3", "2/3", 0.5], ["Ga", "3g", 0.7763, 0, 0.5]], "relaxed_in": "r²SCAN", "before_relaxation": {"source": "a calculated one from the Alexandria database", "space_group": "P-62m", "cell": {"a": 7.192, "c": 4.349}, "sites": [["Y", "3f", 0.3842, 0, 0], ["Ni", "1a", 0, 0, 0], ["In", "2d", "1/3", "2/3", 0.5], ["Ga", "3g", 0.7759, 0, 0.5]]}}, "notes_on_the_results": {"notes": ["The formation energy is relative to hcp Y (ferromagnetic in r²SCAN, unlike the real metal; the moments lower that metal by about 40 meV per Y atom), ferromagnetic fcc Ni, tetragonal In and α-Ga.", "No lower state came from starting with parallel or opposed spins."]}, "run_times": {"relaxation_and_ground_state": ["The learned potential PET-OMat, first guess at the structure, which DFT may not use (9 atoms): 8 s on 4 vCPUs (AMD EPYC).", "r²SCAN single point, 8 runs: from 10 s (9 atoms, 288 k-points, light settings) to 31 s (18 atoms, 100 k-points, spin-polarised, light settings) on 4 vCPUs, summing to 3.0 min.", "r²SCAN single point, 2 runs (18 atoms, 144 k-points, spin-polarised, light settings): 26 to 46 s each on 16 vCPUs.", "r²SCAN relaxation (9 atoms, 243 k-points, 5 steps): 34 s on 4 vCPUs (Intel Xeon).", "r²SCAN relaxation (9 atoms, 588 k-points, 4 steps): 8 s on 16 vCPUs (AMD EPYC).", "r²SCAN single point with band energies (9 atoms, 324 k-points, bands at 116 k-points): 20 s on 16 vCPUs (Intel Xeon).", "Together these used 42 vCPU-minutes."]}}